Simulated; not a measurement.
{"formula": "Sc2Sn", "space_group": "P6_3/mmc", "property": "plasma frequency and Fermi velocity", "method": {"name": "r²SCAN", "program": "The DFT code and BoltzTraP2 26.3.1", "known_error": "In our tests on 28 metals, its plasma frequencies missed the measured ones by 13% in the median and were mostly too high, most of all in the magnets Fe and FeSn, at 1.7 and 2.6 times the measured."}, "notes": ["BoltzTraP2 interpolated the bands from 2032 irreducible k-points. The sums over the Fermi surface are at 300 K, without spin–orbit coupling. The plasma frequency is Drude's, unscreened. All electrons are taken to have one mean free path λ, which isn't calculated. Correlations that make electrons heavier are left out.", "These are the figures of the magnetic order that is given, and can change much with that order.", "The remaining notes are on the crystal's structure and ground state.", "r²SCAN can give a metal moments that are too large, or that the real one lacks, and can choose the wrong order."], "structure": {"cell": {"a": 5.037, "c": 6.188}, "sites": [["Sc", "2a", 0, 0, 0], ["Sc", "2c", "1/3", "2/3", 0.25], ["Sn", "2d", "1/3", "2/3", 0.75]], "relaxed_in": "r²SCAN", "starting_structure": "a calculated one from the Alexandria database"}, "values": {"plasma_frequency_eV": 2.53, "rms_fermi_velocity_1e5_m_per_s": 3.5, "resistivity_times_mean_free_path_1e-16_ohm_m2": 27.9, "lowest_plasma_frequency_eV": 2.3, "highest_plasma_frequency_eV": 2.94, "resistivity_times_mean_free_path_along_best_axis_1e-16_ohm_m2": 22.0, "resistivity_times_mean_free_path_along_worst_axis_1e-16_ohm_m2": 32.2, "spin_polarisation_of_current_percent": 7}, "ground_state": {"method": "r²SCAN", "program": "dft", "energy_above_hull_meV_per_atom": 32, "magnetic_order": "ferromagnetic"}, "notes_on_the_results": {"notes": ["The plasma frequency is 2.30 eV in the ab plane and 2.94 along c, with a root mean square of 2.53.", "The resistivity times λ is 32.2 × 10⁻¹⁶ Ω m² in the ab plane and 22.0 along c, with a harmonic mean of 27.9.", "The mean plasma frequency is 1.85 eV for the majority spin and 1.73 eV for the minority spin, which add in squares. In these sums the two spins have 0.29 and 0.17 states per eV and atom, with root-mean-square velocities of 3.22 and 3.93 × 10⁵ m/s. With one relaxation time, the current's spin polarisation is 7%, in favour of the majority spin."]}, "run_times": {"this_property": ["r²SCAN single point with band energies (6 atoms, 800 k-points, bands at 60 k-points, spin-polarised): 44 s on 4 vCPUs (Intel Xeon).", "r²SCAN single point with band energies, 9 runs (6 atoms, 800 k-points, spin-polarised): from 12 s (bands at 320 k-points) to 47 s (bands at 1,016 k-points) on 16 vCPUs (Intel Xeon), summing to 3.4 min.", "BoltzTraP2, band interpolation and Boltzmann transport, 5 runs (6 atoms, 10 bands): from 4 s (60 irreducible k-points) to 33 s (2,032 irreducible k-points) on 4 vCPUs (Intel Xeon), summing to 55 s.", "Together these used 62 vCPU-minutes."]}}